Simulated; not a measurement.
{"molecule": "TiCl3(OEt)", "what": "How trichloro(ethoxo)titanium ionises, takes up an electron and breaks into ions, in the gas", "formula": "C2H5Cl3OTi", "ligands": {"OEt": "ethoxo"}, "about": "Each species is calculated as one molecule in vacuum, in its lowest form found. Molecules are chosen to fill series, and some have never been made.", "series": ["The ions of MCl3(OEt), in the gas", "The ions of TiCl3X, in the gas", "The ions of TiClₙ(OEt), in the gas", "The ions of TiCl₄₋ₙ(OEt)ₙ, in the gas", "Ions by the loss of Cl from MCl3(OEt), in the gas", "Ions by the loss of Cl from TiCl3X, in the gas", "Ions by the loss of Cl from TiClₙ(OEt), in the gas", "Ions by the loss of OEt from MCl3(OEt), in the gas", "Ions by the loss of X from TiCl3X, in the gas", "Ions by the loss of OEt from TiClₙ(OEt), in the gas"], "method": {"program": "PySCF 2.15.1, with density fitting. Our own code converges most of its orbitals, by direct minimisation, moves the atoms, and does some of its sums in a faster order.", "structures": "Relaxed in ωB97X-D3(BJ) and def2-TZVP (def2-SVP on C and H past 12 atoms), with core potentials beyond Kr, and with diffuse s and p functions for an anion. Differences of its forces gave the harmonic vibrations. Hirshfeld's charges and spins rest on spherical, spin-restricted Hartree–Fock atoms in their ground configurations, with fractional fillings.", "search": "A neutral's shapes, conformers and spins were searched with the learned potential OrbMol-v2, and then with DFT. Each ion was relaxed in its likely spins, first in def2-SVP, from the neutral's structure, from forms that the potential proposed and, with up to 8 atoms, from stretched and bent ones. It's the lowest form that any start reached, even if its bonds changed. Other isomers weren't searched for, and may lie lower.", "energies": "Differences of single points on those structures, with all electrons and scalar relativity (X2C), in x2c-TZVPPall with diffuse s, p and d functions (on H, x2c-TZVPall with a diffuse s). Each electronic state is the lowest found in ωB97X-D3(BJ), and the other methods start from it. Open shells are unrestricted, and so is a singlet where that was found to lower it. The main method is ωB97M-V, whose VV10 term is added after convergence, and B2GP-PLYP is a double hybrid. Each species has the spin that is lowest in ωB97M-V, unless all three other functionals put another lower. PBE0, and r²SCAN more so, tend to spread a hole or an extra electron too widely, which makes such ions too stable. An anion counts only if it holds its electron, in ωB97M-V and at its own structure, since the energy of one that doesn't depends on the basis.", "CCSD(T)": "On BHandHLYP's determinant of the same state, in x2c-QZVPPall with diffuse s to f functions (on H, x2c-TZVPPall with diffuse s and p). The empty orbitals are cut to the natural ones with fillings over about 10⁻⁴, and MP2 adds the rest. The valence is correlated, with the outer core of groups 1 to 12 and the filled d shell of groups 13 and 14. It isn't extrapolated to a complete basis.", "shared_terms": "Every method's value includes the same spin–orbit shift, from two-component X2C with Boettger's screening, in a split-valence basis, with 30% exact and 70% non-collinear Slater exchange, whose spin part is scaled where a transition metal's spin would otherwise change. In tests that scaling itself lowered a state by up to 0.14 eV (2% of an ionisation energy), and which states had it isn't recorded. The shift can also miss much of a degenerate level's lowering, which matters most in small radicals of heavy metals. Adiabatic values and thresholds are for 0 K, with the same unscaled zero-point energies. Vertical ones have none. An affinity is positive where the anion lies below the neutral.", "neutrals_whose_search_was_refined_in_PBE0-D3(BJ)_in_dft": ["TiCl3(OEt)", "TiCl2(OEt)", "TiCl3", "OEt"]}, "checks_against_measurements": ["On 24 measured vertical ionisation energies of transition metals' compounds (d⁰ and d¹⁰ halides and oxides, metallocenes and two carbonyls), ωB97M-V is off by a mean of 0.22 eV (2.3%), which passes the limit of 5% that was set beforehand, as do its trends. It had no case like this one, so this counts as unchecked.", "On 23 measured adiabatic ionisation energies of transition metals' compounds (small oxides, carbonyls, Cp compounds and three monofluorides), ωB97M-V is off by a mean of 0.22 eV (2.9%), which passes the limit of 5% that was set beforehand, as do its trends. It had no case like this one, so this counts as unchecked.", "On 36 measured adiabatic electron affinities of transition metals' compounds (mostly oxides and carbonyls, with only two halides), ωB97M-V is off by a mean of 0.20 eV (9.8%), which passes the limit of 12% that was set beforehand, as do its trends. It had no case like this one, so this counts as unchecked.", "On 14 measured vertical detachment energies (two thirds of them of metal halides' closed-shell anions), ωB97M-V is off by a mean of 0.13 eV (2.7%), but that is too few to judge. It gave no value for 1 more. Its mean signed error is -2.0%, and its largest is 0.22 eV. Its differences between related molecules are 17% off, and 5 of the 5 that are clearly not zero have the right sign. The other methods' mean errors are PBE0-D3(BJ) 11.1% on 14, r²SCAN-D4 15.0% on 14, B2GP-PLYP-D3(BJ) 5.4% on 14, CCSD(T) 1.2% on 14.", "On 16 measured thresholds of dissociative ionisation (of halomethanes, three hydrides and three carbonyls), ωB97M-V is off by a mean of 0.25 eV (2.1%), which passes the limit of 3% that was set beforehand, as do its trends. It had no case like this one, so this counts as unchecked.", "Vertical affinities and the other thresholds have no check of their own."], "check_of_the_search": "120 of these molecules, of up to 25 atoms, were drawn at random and calculated again from other starts, with twice the search. Of 63 main-group ones, 59 kept their ionisation energies and adiabatic affinity within 0.05 eV (about 0.5% of an ionisation energy), and in 1 a value changed by over 0.2 eV or only one search found the ion. Of 57 with a transition metal, 54 kept their ionisation energies and adiabatic affinity within 0.05 eV (about 0.5% of an ionisation energy), and in none a value changed by over 0.2 eV or only one search found the ion.", "check_in_a_second_code": "Psi4 1.11 repeated ωB97M-V's single points for 56 small molecules drawn at random, from its own first guess and with no search for the electronic state. Of 99 adiabatic ionisation energies and affinities, 88 agree within 0.02 eV (about 0.2% of an ionisation energy, or 1% of an affinity), and 9 differ by over 0.1 eV. In 8 of those Psi4's total energies are the higher, as they would be if it stopped in a higher state. The median difference is 0.3 meV. ", "doubts": ["Some of these results are doubtful; see the notes after them."], "ionisation": {"vertical_ionisation_energy": {"eV": {"ωB97M-V": 11.16, "PBE0-D3(BJ)": 10.69, "r²SCAN-D4": 10.35, "B2GP-PLYP-D3(BJ)": 11.18, "CCSD(T)": 11.21}, "agreement": "They agree on its sign, and span 0.86 eV (8% of ωB97M-V's).", "of_which_eV": {"spin–orbit": -0.01}}, "adiabatic_ionisation_energy": {"eV": {"ωB97M-V": 10.36, "PBE0-D3(BJ)": 10.17, "r²SCAN-D4": 10.03, "B2GP-PLYP-D3(BJ)": 10.46, "CCSD(T)": 10.57}, "agreement": "They agree on its sign, and span 0.54 eV (5% of ωB97M-V's).", "of_which_eV": {"zero-point": -0.12, "spin–orbit": 0.0}}, "the_ion's_relaxation_from_the_neutral's_structure_in_ωB97M-V_eV": -0.68, "the_orbital_that_is_emptied_in_ωB97M-V": {"percent_on": {"Cl 3p": 49, "O 2p": 35, "H 1s": 10, "C 2p": 6}, "rms_radius_Å": 2.3, "without_that_electron_it_is_a": "doublet"}}, "attachment": {"vertical_electron_affinity": {"eV": {"ωB97M-V": 1.65, "PBE0-D3(BJ)": 1.44, "r²SCAN-D4": 1.06, "B2GP-PLYP-D3(BJ)": 1.24, "CCSD(T)": 1.35}, "agreement": "They agree on its sign, and span 0.59 eV (36% of ωB97M-V's).", "of_which_eV": {"spin–orbit": 0.0}}, "adiabatic_electron_affinity": {"eV": {"ωB97M-V": 2.41, "PBE0-D3(BJ)": 2.13, "r²SCAN-D4": 1.77, "B2GP-PLYP-D3(BJ)": 1.96, "CCSD(T)": 2.04}, "agreement": "They agree on its sign, and span 0.64 eV (27% of ωB97M-V's).", "of_which_eV": {"zero-point": 0.04, "spin–orbit": 0.0}}, "anion's_vertical_detachment_energy": {"eV": {"ωB97M-V": 3.0, "PBE0-D3(BJ)": 2.72, "r²SCAN-D4": 2.24, "B2GP-PLYP-D3(BJ)": 2.5, "CCSD(T)": 2.61}, "agreement": "They agree on its sign, and span 0.76 eV (25% of ωB97M-V's).", "of_which_eV": {"spin–orbit": 0.0}}, "the_ion's_relaxation_from_the_neutral's_structure_in_ωB97M-V_eV": -0.72, "the_extra_electron's_orbital_in_the_relaxed_anion_in_ωB97M-V": {"percent_on": {"Ti 3d": 74, "Cl 3p": 15, "beyond the free atoms' filled and partly filled shells": 9}, "rms_radius_Å": 1.3, "without_that_electron_it_is_a": "singlet"}}, "breaking": {"a_threshold_is": "The least energy that an electron has to bring, for two parts at rest in their lowest forms. An ion can appear later than that, since no barrier or rate of breaking is calculated, and attachment happens only at the molecule's resonances, which aren't calculated either. A negative threshold means that the step gives out energy. To break a bond into neutrals or an ion pair, an electron usually has to excite the molecule first, which can take several eV more than the energy given. Only the breaks that are listed were calculated, and another, such as one within a ligand or the loss of H2 or HX, may need less.", "breaks": [{"parts": [{"species": "TiCl2(OEt)", "name": "dichloro(ethoxo)titanium", "spins": {"TiCl2(OEt)": "doublet", "TiCl2(OEt)⁺": "singlet", "TiCl2(OEt)⁻": "triplet"}, "in_ωB97M-V_eV": {"adiabatic ionisation energy": 8.22, "adiabatic electron affinity": 1.38}}, {"species": "Cl", "name": "chlorine atom", "spins": {"Cl": "doublet", "Cl⁺": "triplet", "Cl⁻": "singlet"}, "in_ωB97M-V_eV": {"adiabatic ionisation energy": 12.99, "adiabatic electron affinity": 3.59}}], "thresholds": [{"bond dissociation energy at 0 K": "TiCl3(OEt) → TiCl2(OEt) + Cl", "eV": {"ωB97M-V": 3.81, "PBE0-D3(BJ)": 3.96, "r²SCAN-D4": 4.3, "B2GP-PLYP-D3(BJ)": 4.16, "CCSD(T)": 4.12}, "agreement": "They agree on its sign, and span 0.49 eV (13% of ωB97M-V's).", "of_which_eV": {"zero-point": -0.06, "spin–orbit": -0.04}}, {"dissociative ionisation": "e⁻ + TiCl3(OEt) → TiCl2(OEt)⁺ + Cl + 2 e⁻", "eV": {"ωB97M-V": 12.03, "PBE0-D3(BJ)": 12.0, "r²SCAN-D4": 12.04, "B2GP-PLYP-D3(BJ)": 11.98, "CCSD(T)": 12.06}, "agreement": "They agree on its sign, and span 0.08 eV (1% of ωB97M-V's).", "of_which_eV": {"zero-point": -0.04, "spin–orbit": -0.04}, "dissociation_energy_of_TiCl3(OEt)⁺_into_these_in_ωB97M-V_eV": 1.67}, {"dissociative ionisation": "e⁻ + TiCl3(OEt) → TiCl2(OEt) + Cl⁺ + 2 e⁻", "eV": {"ωB97M-V": 16.79, "PBE0-D3(BJ)": 16.94, "r²SCAN-D4": 17.33, "B2GP-PLYP-D3(BJ)": 17.05, "CCSD(T)": 17.02}, "agreement": "They agree on its sign, and span 0.54 eV (3% of ωB97M-V's).", "of_which_eV": {"zero-point": -0.06, "spin–orbit": -0.01}, "dissociation_energy_of_TiCl3(OEt)⁺_into_these_in_ωB97M-V_eV": 6.43}, {"dissociative attachment": "e⁻ + TiCl3(OEt) → TiCl2(OEt)⁻ + Cl", "eV": {"ωB97M-V": 2.42, "PBE0-D3(BJ)": 2.67, "r²SCAN-D4": 3.17, "B2GP-PLYP-D3(BJ)": 2.96, "CCSD(T)": 2.93}, "agreement": "They agree on its sign, and span 0.75 eV (31% of ωB97M-V's).", "of_which_eV": {"zero-point": -0.11, "spin–orbit": -0.04}, "dissociation_energy_of_TiCl3(OEt)⁻_into_these_in_ωB97M-V_eV": 4.83}, {"dissociative attachment": "e⁻ + TiCl3(OEt) → TiCl2(OEt) + Cl⁻", "eV": {"ωB97M-V": 0.22, "PBE0-D3(BJ)": 0.44, "r²SCAN-D4": 0.73, "B2GP-PLYP-D3(BJ)": 0.65, "CCSD(T)": 0.6}, "agreement": "They agree on its sign, and span 0.51 eV (232% of ωB97M-V's).", "of_which_eV": {"zero-point": -0.06, "spin–orbit": 0.0}, "dissociation_energy_of_TiCl3(OEt)⁻_into_these_in_ωB97M-V_eV": 2.63}, {"ion pair": "e⁻ + TiCl3(OEt) → TiCl2(OEt)⁺ + Cl⁻ + e⁻", "eV": {"ωB97M-V": 8.44, "PBE0-D3(BJ)": 8.48, "r²SCAN-D4": 8.47, "B2GP-PLYP-D3(BJ)": 8.48, "CCSD(T)": 8.54}, "agreement": "They agree on its sign, and span 0.10 eV (1% of ωB97M-V's).", "of_which_eV": {"zero-point": -0.04, "spin–orbit": 0.0}}]}, {"parts": [{"species": "TiCl3", "name": "titanium trichloride", "spins": {"TiCl3": "doublet", "TiCl3⁺": "singlet", "TiCl3⁻": "triplet"}, "in_ωB97M-V_eV": {"adiabatic ionisation energy": 9.18, "adiabatic electron affinity": 2.18}}, {"species": "OEt", "name": "ethoxyl radical", "spins": {"OEt": "doublet", "OEt⁺": "singlet", "OEt⁻": "singlet"}, "in_ωB97M-V_eV": {"adiabatic ionisation energy, to OEt⁺ (rearranged)": 6.28, "adiabatic electron affinity": 1.55}, "notes": ["OEt⁺ has 1 stretched or broken C–H bond (1.89 Å) and 1 new O–H contact at a bonding distance (0.98 Å).", "In the search's def2-SVP, the lowest form with the neutral's bonds is a triplet 3.9 eV higher, which may not be a minimum."]}], "thresholds": [{"bond dissociation energy at 0 K": "TiCl3(OEt) → TiCl3 + OEt", "eV": {"ωB97M-V": 3.82, "PBE0-D3(BJ)": 3.89, "r²SCAN-D4": 4.17, "B2GP-PLYP-D3(BJ)": 4.32, "CCSD(T)": 4.36}, "agreement": "They agree on its sign, and span 0.54 eV (14% of ωB97M-V's).", "of_which_eV": {"zero-point": -0.19, "spin–orbit": 0.0}}, {"dissociative ionisation": "e⁻ + TiCl3(OEt) → TiCl3⁺ + OEt + 2 e⁻", "eV": {"ωB97M-V": 13.0, "PBE0-D3(BJ)": 12.87, "r²SCAN-D4": 12.84, "B2GP-PLYP-D3(BJ)": 13.08, "CCSD(T)": 13.21}, "agreement": "They agree on its sign, and span 0.37 eV (3% of ωB97M-V's).", "of_which_eV": {"zero-point": -0.17, "spin–orbit": 0.0}, "dissociation_energy_of_TiCl3(OEt)⁺_into_these_in_ωB97M-V_eV": 2.64}, {"dissociative ionisation": "e⁻ + TiCl3(OEt) → TiCl3 + OEt⁺ (rearranged) + 2 e⁻", "eV": {"ωB97M-V": 10.1, "PBE0-D3(BJ)": 10.3, "r²SCAN-D4": 10.61, "B2GP-PLYP-D3(BJ)": 10.61, "CCSD(T)": 10.67}, "agreement": "They agree on its sign, and span 0.57 eV (6% of ωB97M-V's).", "of_which_eV": {"zero-point": -0.07, "spin–orbit": 0.0}, "dissociation_energy_of_TiCl3(OEt)⁺_into_these_in_ωB97M-V_eV": -0.26}, {"dissociative attachment": "e⁻ + TiCl3(OEt) → TiCl3⁻ + OEt", "eV": {"ωB97M-V": 1.65, "PBE0-D3(BJ)": 1.85, "r²SCAN-D4": 2.33, "B2GP-PLYP-D3(BJ)": 2.32, "CCSD(T)": 2.4}, "agreement": "They agree on its sign, and span 0.75 eV (45% of ωB97M-V's).", "of_which_eV": {"zero-point": -0.21, "spin–orbit": 0.0}, "dissociation_energy_of_TiCl3(OEt)⁻_into_these_in_ωB97M-V_eV": 4.05}, {"dissociative attachment": "e⁻ + TiCl3(OEt) → TiCl3 + OEt⁻", "eV": {"ωB97M-V": 2.28, "PBE0-D3(BJ)": 2.43, "r²SCAN-D4": 2.67, "B2GP-PLYP-D3(BJ)": 2.71, "CCSD(T)": 2.7}, "agreement": "They agree on its sign, and span 0.43 eV (19% of ωB97M-V's).", "of_which_eV": {"zero-point": -0.18, "spin–orbit": 0.0}, "dissociation_energy_of_TiCl3(OEt)⁻_into_these_in_ωB97M-V_eV": 4.69}, {"ion pair": "e⁻ + TiCl3(OEt) → TiCl3⁻ + OEt⁺ (rearranged) + e⁻", "eV": {"ωB97M-V": 7.93, "PBE0-D3(BJ)": 8.26, "r²SCAN-D4": 8.77, "B2GP-PLYP-D3(BJ)": 8.61, "CCSD(T)": 8.72}, "agreement": "They agree on its sign, and span 0.84 eV (11% of ωB97M-V's).", "of_which_eV": {"zero-point": -0.1, "spin–orbit": 0.0}}]}], "notes": ["In ωB97M-V the lowest dissociative ionisation here is e⁻ + TiCl3(OEt) → TiCl3 + OEt⁺ (rearranged) + 2 e⁻, at 10.10 eV. It's the lowest in the other methods too.", "Of the thresholds given, the lowest whose ion keeps its own bonds is e⁻ + TiCl3(OEt) → TiCl2(OEt)⁺ + Cl + 2 e⁻, at 12.03 eV.", "In ωB97M-V the form found of TiCl3(OEt)⁺ lies 0.26 eV above TiCl3 and OEt⁺ (rearranged), so it's at best metastable, and a loose complex of those would be lower.", "In ωB97M-V the lowest dissociative attachment here is e⁻ + TiCl3(OEt) → TiCl2(OEt) + Cl⁻, at 0.22 eV. It's the lowest in the other methods too."]}, "structures": [{"species": "TiCl3(OEt)", "spin": "singlet", "in_ωB97X-D3(BJ)": {"parts": [{"part": "Ti", "count": 1, "Hirshfeld_charge_e": 0.49}, {"part": "Cl", "count": 3, "distances_Å": {"Ti–Cl": 2.187}, "Hirshfeld_charge_e": -0.16}, {"part": "OEt", "count": 1, "distances_Å": {"Ti–O": 1.713}, "Hirshfeld_charge_e": -0.02}], "angles_degrees": {"Cl–Ti–Cl": [110, 111], "Cl–Ti–O": [108, 109]}, "zero_point_energy_eV": 2.053, "atoms_Å": "Ti 0.000 0.000 0.000; Cl 1.851 1.080 0.434; Cl -1.511 1.379 -0.769; Cl 0.357 -1.605 -1.442; C -2.639 -0.143 2.633; C -1.380 -0.985 2.601; O -0.605 -0.674 1.454; H -3.226 -0.394 3.519; H -2.391 0.920 2.667; H -3.248 -0.328 1.746; H -1.609 -2.053 2.555; H -0.749 -0.801 3.475"}}, {"species": "TiCl3(OEt)⁺", "spin": "doublet", "⟨S²⟩_in_ωB97M-V": 0.76, "starts_relaxed": {"by the learned potential": 24, "by DFT": 3}, "in_ωB97X-D3(BJ)": {"parts": [{"part": "Ti", "count": 1, "Hirshfeld_charge_e": 0.56, "Hirshfeld_spin": -0.01}, {"part": "Cl", "count": 1, "distances_Å": {"Ti–Cl": 2.118}, "Hirshfeld_charge_e": 0.0, "Hirshfeld_spin": 0.0}, {"part": "Cl", "count": 2, "distances_Å": {"Ti–Cl": 2.125}, "Hirshfeld_charge_e": -0.01, "Hirshfeld_spin": 0.03}, {"part": "OEt", "count": 1, "distances_Å": {"Ti–O": 1.966}, "Hirshfeld_charge_e": 0.45, "Hirshfeld_spin": 0.94}], "angles_degrees": {"Cl–Ti–Cl": [113], "Cl–Ti–O": [105, 109]}, "zero_point_energy_eV": 1.931, "atoms_Å": "Ti 0.000 0.000 0.000; Cl 1.979 0.716 -0.242; Cl -1.449 1.547 -0.148; Cl -0.432 -1.644 -1.275; C -2.522 -1.495 1.932; C -1.180 -1.270 2.564; O -0.207 -0.703 1.825; H -3.198 -1.953 2.655; H -2.956 -0.548 1.603; H -2.433 -2.161 1.070; H -0.706 -2.181 3.023; H -1.196 -0.682 3.524"}}, {"species": "TiCl3(OEt)⁻", "spin": "doublet", "⟨S²⟩_in_ωB97M-V": 0.75, "starts_relaxed": {"by the learned potential": 24, "by DFT": 3}, "in_ωB97X-D3(BJ)": {"parts": [{"part": "Ti", "count": 1, "Hirshfeld_charge_e": 0.33, "Hirshfeld_spin": 0.9}, {"part": "Cl", "count": 2, "distances_Å": {"Ti–Cl": 2.326}, "Hirshfeld_charge_e": -0.35, "Hirshfeld_spin": 0.04}, {"part": "Cl", "count": 1, "distances_Å": {"Ti–Cl": 2.31}, "Hirshfeld_charge_e": -0.34, "Hirshfeld_spin": 0.02}, {"part": "OEt", "count": 1, "distances_Å": {"Ti–O": 1.822}, "Hirshfeld_charge_e": -0.29, "Hirshfeld_spin": 0.01}], "angles_degrees": {"Cl–Ti–Cl": [107, 110, 111], "Cl–Ti–O": [100, 110, 118]}, "zero_point_energy_eV": 2.009, "atoms_Å": "Ti 0.000 0.000 0.000; Cl 1.356 1.363 1.309; Cl -1.691 1.343 -0.862; Cl 1.202 -0.937 -1.736; C -2.175 0.159 2.695; C -1.103 -0.918 2.598; O -0.665 -1.112 1.280; H -2.531 0.254 3.727; H -1.774 1.123 2.372; H -3.021 -0.085 2.048; H -1.497 -1.872 2.977; H -0.244 -0.639 3.223"}}], "notes_on_the_results": {"doubts": ["ωB97M-V is 0.79 eV from CCSD(T) for e⁻ + TiCl3(OEt) → TiCl3⁻ + OEt⁺ (rearranged) + e⁻ (and over 0.35 eV for the adiabatic electron affinity, the anion's vertical detachment energy and 6 more thresholds), so the main value is unsure.", "CCSD(T) is unsure, since its triples move it by 0.98 eV for e⁻ + TiCl3(OEt) → TiCl3⁻ + OEt (and over 0.6 eV for the adiabatic electron affinity, the anion's vertical detachment energy and 6 more thresholds).", "OEt keeps 1 imaginary mode, of up to 64i cm⁻¹, which pushing the atoms that way didn't remove."]}, "run_times": ["ωB97X-D3(BJ) relaxations of a neutral species, with its vibrations, and its single points in four functionals and with spin–orbit coupling, and its ions at that structure, its Hartree–Fock orbitals and its dipole in small fields, in PySCF, 2 runs (11 to 12 atoms): 1,342 to 1,624 s each on 8 vCPUs (AMD EPYC).", "CCSD(T) in a quadruple-zeta basis, in PySCF, 6 runs (12 atoms): 1,689 to 9,723 s each on 32 vCPUs (AMD EPYC, Intel Xeon).", "search over the ions' shapes, conformers and spins, with the learned potential OrbMol-v2, 4 runs (4 to 12 atoms): 21 to 68 s each on 4 vCPUs (AMD EPYC, Intel Xeon).", "ωB97X-D3(BJ) relaxations of a cation, with its vibrations, and its single points in four functionals and with spin–orbit coupling, in PySCF, 2 runs (11 to 12 atoms): 680 to 1,654 s each on 8 vCPUs (AMD EPYC).", "ωB97X-D3(BJ) relaxations of an anion, with its vibrations, and its single points in four functionals and with spin–orbit coupling, in PySCF, 2 runs (11 to 12 atoms): 2,436 to 3,081 s each on 8 vCPUs (AMD EPYC).", "CCSD(T) in a quadruple-zeta basis, in PySCF, 12 runs (4 to 11 atoms): 82 to 9,147 s each on 16 vCPUs (AMD EPYC, Intel Xeon).", "ωB97X-D3(BJ) relaxations of a neutral species, with its vibrations, and its single points in four functionals and with spin–orbit coupling, and its ions at that structure, its Hartree–Fock orbitals and its dipole in small fields, in PySCF, 3 runs (1 to 8 atoms): 20 to 705 s each on 4 vCPUs (AMD EPYC).", "CCSD(T) in a quadruple-zeta basis, in PySCF, 6 runs (1 to 8 atoms): 6 to 244 s each on 4 vCPUs (AMD EPYC).", "ωB97X-D3(BJ) relaxations of a cation, with its vibrations, and its single points in four functionals and with spin–orbit coupling, in PySCF, 3 runs (1 to 8 atoms): 14 to 594 s each on 4 vCPUs (AMD EPYC).", "ωB97X-D3(BJ) relaxations of an anion, with its vibrations, and its single points in four functionals and with spin–orbit coupling, in PySCF, 3 runs (1 to 8 atoms): 13 to 838 s each on 4 vCPUs (AMD EPYC)."]}